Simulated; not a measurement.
{"formula": "Ti2BiS", "space_group": "R3m", "property": "Bader charges", "method": {"name": "r²SCAN, with Bader's analysis of the density", "program": "our DFT code", "known_error": "In our tests on over 100 crystals, our DFT code's and VASP's mean charges of an element differed by 0.01 e in the median, and by about 0.3 e at most, in perchlorates, where our DFT code's match a calculation with all the electrons."}, "notes": ["A Bader charge is not an oxidation state: in a salt it's usually smaller, and in an alloy it also counts how the atoms share the space.", "Our own script averages the atoms' charges, and gives any maximum of the density on a bond between two like atoms of a non-metal or metalloid to those atoms.", "Electrons between the atoms, as in an electride, count as an atom's unless the density has a maximum there.", "The values leave out spin–orbit coupling."], "values": {"mean_charges_e": {"Ti": 1.34, "Bi": -0.94, "S": -1.74}, "mean_basin_volumes_Å3": {"Ti": 11.2, "Bi": 30.7, "S": 21.1}}, "structure": {"cell": {"a": 3.605, "c": 19.785}, "sites": [["Ti", "3a", 0, 0, 0], ["Ti", "3a", 0, 0, 0.21], ["Bi", "3a", 0, 0, 0.437], ["S", "3a", 0, 0, 0.606]], "relaxed_in": "r²SCAN", "starting_structure": "a calculated one from the Alexandria database"}, "ground_state": {"method": "r²SCAN", "program": "our DFT code", "energy_above_hull_meV_per_atom": 107, "magnetic_order": "none"}, "run_times": {"this_property": ["Our DFT code, r²SCAN single point with Bader charges (4 atoms, 2,916 k-points): 46 s on 4 vCPUs (Intel Xeon)."]}}